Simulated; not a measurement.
{"formula": "CaZn6", "space_group": "Pnma", "property": "plasma frequency and Fermi velocity", "method": {"name": "r²SCAN", "program": "The DFT code and BoltzTraP2 26.3.1", "known_error": "In our tests on 28 metals, its plasma frequencies missed the measured ones by 13% in the median and were mostly too high, most of all in the magnets Fe and FeSn, at 1.7 and 2.6 times the measured."}, "notes": ["BoltzTraP2 interpolated the bands from 570 irreducible k-points. The sums over the Fermi surface are at 300 K, without spin–orbit coupling. The plasma frequency is Drude's, unscreened. All electrons are taken to have one mean free path λ, which isn't calculated. Correlations that make electrons heavier are left out."], "structure": {"cell": {"a": 8.342, "b": 5.176, "c": 10.589}, "sites": [["Ca", "4c", 0.2395, 0.25, 0.0606], ["Zn", "4c", 0.087, 0.25, 0.5196], ["Zn", "4c", 0.1882, 0.25, 0.752], ["Zn", "4c", 0.3631, 0.25, 0.3589], ["Zn", "4c", 0.438, 0.25, 0.5937], ["Zn", "8d", 0.0662, 0.0107, 0.3096]], "relaxed_in": "r²SCAN", "starting_structure": "a calculated one from the Alexandria database"}, "values": {"plasma_frequency_eV": 3.59, "rms_fermi_velocity_1e5_m_per_s": 6.07, "resistivity_times_mean_free_path_1e-16_ohm_m2": 25.0, "lowest_plasma_frequency_eV": 2.83, "highest_plasma_frequency_eV": 3.98, "resistivity_times_mean_free_path_along_best_axis_1e-16_ohm_m2": 20.8, "resistivity_times_mean_free_path_along_worst_axis_1e-16_ohm_m2": 34.0}, "ground_state": {"method": "r²SCAN", "program": "dft", "energy_above_hull_meV_per_atom": 22, "magnetic_order": "none"}, "notes_on_the_results": {"notes": ["The plasma frequency is 3.98 eV along a, 3.85 along b and 2.83 along c, with a root mean square of 3.59. On their own k-mesh, these sums have 0.22 states per eV and atom at the Fermi level.", "The resistivity times λ is 20.8 × 10⁻¹⁶ Ω m² along a, 23.5 along b and 34.0 along c, with a harmonic mean of 25.0."]}, "run_times": {"this_property": ["r²SCAN single point with band energies, 7 runs (28 atoms, 108 k-points): from 21 s (bands at 96 k-points) to 2.3 min (bands at 320 k-points) on 16 vCPUs, summing to 9.4 min.", "BoltzTraP2, band interpolation and Boltzmann transport, 4 runs (28 atoms, 8 bands): from 2 s (40 irreducible k-points) to 4 s (570 irreducible k-points) on 4 vCPUs (AMD EPYC), summing to 13 s.", "Together these used 2.5 vCPU-hours."]}}